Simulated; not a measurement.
{"formula": "WMo", "space_group": "Cmmm", "property": "phonon spectrum", "method": {"name": "harmonic phonons by finite displacements in r²SCAN", "program": "The DFT code for the forces and phonopy 4.13 for the interpolation, with our own scripts for the force constants and sums", "known_error": "In our tests on crystals that r²SCAN makes metals without moments, the entropy at 298 K was typically 2% from the measured one and at worst 13% too low (13 crystals), the highest optical frequency at Γ, without any longitudinal shift, typically 4% and at worst 14% (14), and the zone's boundary wasn't tested."}, "notes": ["The force constants are from frozen waves at 12 distinct wavevectors, on a superlattice that is at least 10 Å across.", "The electrons are smeared by 0.15 eV, which weakens any anomaly that comes from the Fermi surface.", "The sums over the modes are given whether or not the crystal survives to each temperature, and leave out anharmonicity, thermal expansion and the electrons' part.", "The k-points can move a metal's low modes far: in our tests a denser mesh raised one by half in one metal, and made a large imaginary one real in another.", "An instability that the Fermi surface causes between the calculated wavevectors could be missed, as could a weak one to a uniform strain.", "The Debye temperature is that of a Debye spectrum with the same mean frequency, and can lie far from the usual one, which rests on the sound waves.", "The dispersion's lines are in the reciprocal axes of the conventional cell, and run from Γ up to the wave that doubles the primitive cell. A point with * is interpolated, which is least sure for the lowest branches, and can make a real mode imaginary.", "Wavevectors q are in the reciprocal axes of the conventional cell. After ≡ comes the shortest equivalent one.", "The values leave out spin–orbit coupling."], "values": {"has_imaginary_modes": false, "highest_frequency_cm-1": 270, "optical_frequencies_at_gamma_cm-1": [139, 183, 252], "frequencies_at_zone_boundary_cm-1": {"q = (0, 0, 1/2)": [93, 102, 131, 142, 157, 213], "q = (1/2, 1/2, 1/2)": [121, 136, 167, 198, 242, 270], "q = (1, 0, 0) ≡ (0, 1, 0)": [135, 152, 176, 185, 213, 254], "q = (1/2, 1/2, 0)": [149, 159, 195, 198, 220, 254], "q = (1, 0, 1/2) ≡ (0, 1, 1/2)": [152, 172, 175, 201, 242, 249]}, "dispersion_cm-1": {"(ζ, 0, 0)": {"ζ = 0": [0, 0, 0, 139, 183, 252], "ζ = 1/4*": [83, 84, 127, 192, 194, 233], "ζ = 1/2": [134, 139, 183, 209, 214, 248], "ζ = 3/4*": [151, 165, 171, 212, 234, 240], "ζ = 1": [135, 152, 176, 185, 213, 254]}, "(0, ζ, 0)": {"ζ = 0": [0, 0, 0, 139, 183, 252], "ζ = 1/4*": [61, 62, 99, 150, 199, 248], "ζ = 1/2": [106, 115, 169, 170, 222, 234], "ζ = 3/4*": [129, 147, 182, 185, 217, 243], "ζ = 1": [135, 152, 176, 185, 213, 254]}, "(0, 0, ζ)": {"ζ = 0": [0, 0, 0, 139, 183, 252], "ζ = 1/8*": [31, 33, 51, 139, 179, 249], "ζ = 1/4*": [61, 62, 99, 137, 168, 239], "ζ = 3/8*": [84, 88, 133, 138, 153, 223], "ζ = 1/2": [93, 102, 131, 142, 157, 213]}}, "density_of_states": {"bin_width_cm-1": 20, "percent_of_modes": [0, 0, 1, 1, 3, 5, 11, 16, 14, 11, 11, 16, 10, 1]}, "mean_frequency_cm-1": 181, "mean_frequency_by_element_cm-1": {"W": 154, "Mo": 207}, "debye_temperature_of_the_mean_frequency_K": 347, "widest_gap_cm-1": 0, "zero_point_energy_meV_per_atom": 33.6, "vibrational_free_energy_meV_per_atom": {"50 K": 33, "100 K": 31, "200 K": 15, "298 K": -11, "600 K": -135, "1000 K": -358}, "vibrational_entropy_J_per_K_mol_atoms": {"50 K": 1.6, "100 K": 8.3, "200 K": 21.2, "298 K": 30.2, "600 K": 47.0, "1000 K": 59.6}, "isochoric_heat_capacity_J_per_K_mol_atoms": {"50 K": 4.9, "100 K": 14.7, "200 K": 21.6, "298 K": 23.3, "600 K": 24.5, "1000 K": 24.8}, "isochoric_specific_heat_at_298_K_J_per_g_K": 0.167, "mean_on_site_force_constant_N_per_m": {"W": 274, "Mo": 251}, "rms_displacement_along_one_axis_at_298_K_Å": {"W": 0.047, "Mo": 0.049}, "rms_displacement_along_one_axis_at_0_K_Å": {"W": 0.025, "Mo": 0.03}, "rms_displacement_by_axis_at_298_K_Å": {"W": {"a": 0.047, "b": 0.047, "c": 0.048}, "Mo": {"a": 0.049, "b": 0.05, "c": 0.049}}}, "structure": {"cell": {"a": 3.159, "b": 4.471, "c": 4.468}, "sites": [["W", "2a", 0, 0, 0], ["Mo", "2c", 0.5, 0, 0.5]], "relaxed_in": "r²SCAN", "starting_structure": "a calculated one from the Materials Project"}, "ground_state": {"method": "r²SCAN", "program": "dft", "energy_above_hull_meV_per_atom": 7, "magnetic_order": "none"}, "notes_on_the_results": {"notes": ["The zone's boundary is listed only where a wave doubles the cell. The softest mode there has 100% of its kinetic energy on W, and moves the atoms mostly along a. W moves furthest.", "The spectrum has no gap wider than 6 cm⁻¹.", "The remaining notes are on the crystal's structure and ground state.", "The crystal lies 7 meV per atom above another structure of this formula, one from OQMD in space group Pm-3m."]}, "run_times": {"this_property": ["r²SCAN single point (2 atoms, 8,192 k-points): 24 s on 4 vCPUs (AMD EPYC).", "r²SCAN single point, 24 runs: from 14 s (4 atoms, 4,096 k-points) to 65 s (8 atoms, 2,048 k-points) on 16 vCPUs (AMD EPYC), summing to 14 min.", "phonopy, phonon spectrum and thermal properties from given force constants (2 atoms): 2 s on 4 vCPUs (AMD EPYC).", "phonopy, phonon density of states from given force constants (2 atoms): 1 s on 4 vCPUs (AMD EPYC).", "phonopy, phonon dispersion from given force constants (2 atoms): 2 s on 4 vCPUs (AMD EPYC).", "Together these used 3.7 vCPU-hours."]}}